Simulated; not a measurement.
{"formula": "K3EuGe3O8(OH)2", "space_group": "Pnma", "property": "Bader charges", "method": {"name": "r²SCAN, with Bader's analysis of the density", "program": "our DFT code", "known_error": "In our tests on over 100 crystals, our DFT code's and VASP's mean charges of an element differed by 0.01 e in the median, and by about 0.3 e at most, in perchlorates, where our DFT code's match a calculation with all the electrons."}, "notes": ["A Bader charge is not an oxidation state: in a salt it's usually smaller, and in an alloy it also counts how the atoms share the space.", "Our own script averages the atoms' charges, and gives any maximum of the density on a bond between two like atoms of a non-metal or metalloid to those atoms.", "The remaining notes are on the crystal's structure and ground state.", "r²SCAN puts Eu's filled 4f levels too high, which narrows the gap of a compound of divalent Eu or closes it, and its volume can be 5% too small. It also binds trivalent Eu too weakly, by about 0.6 eV for each Eu atom beyond its usual error, in our test against measurement.", "Beside the open 4f shell of trivalent Ce, Eu or Yb, the gap in r²SCAN usually opens at the 4f levels, and was 4 to 8 times too narrow in our tests on five oxides.", "r²SCAN can choose the wrong magnetic order, or give one to a crystal that really has none."], "caution": "The crystal's structure or ground state is in some doubt; see the notes after the results.", "structure": {"cell": {"a": 13.729, "b": 13.684, "c": 6.09}, "sites": [["K", "4c", 0.1287, 0.25, 0.0744], ["K", "8d", 0.1321, 0.0187, 0.4129], ["Eu", "4c", 0.4567, 0.25, 0.9176], ["Ge", "4c", 0.2453, 0.25, 0.5806], ["Ge", "8d", 0.0989, 0.5974, 0.9112], ["O", "4c", 0.1206, 0.25, 0.5697], ["O", "4c", 0.2953, 0.25, 0.839], ["O", "8d", 0.0329, 0.6282, 0.1443], ["O", "8d", 0.0386, 0.6234, 0.6699], ["O", "8d", 0.1318, 0.0296, 0.9161], ["O", "8d", 0.2184, 0.6475, 0.9178], ["H", "8d", 0.0719, 0.0687, 0.8844]], "relaxed_in": "r²SCAN", "starting_structure": "a measured one from the Crystallography Open Database"}, "values": {"mean_charges_e": {"K": 0.88, "Eu": 2.18, "Ge": 2.43, "O": -1.33, "H": 0.62}, "mean_basin_volumes_Å3": {"K": 20.8, "Eu": 15.4, "Ge": 8.1, "O": 18.0, "H": 1.5}}, "ground_state": {"method": "r²SCAN", "program": "our DFT code", "energy_above_hull_meV_per_atom": 0, "magnetic_order": "ferromagnetic", "kind_of_order_is_decided_in_this_method": false}, "notes_on_the_results": {"notes": ["The remaining notes are on the crystal's structure and ground state.", "Its Eu has a moment of about 6 μB, which marks it as trivalent, or nearly so. The real trivalent ion has no moment in its ground state, since its orbital moment, which is left out here, cancels its spin. r²SCAN also puts its one empty majority-spin 4f level at or just above the Fermi level, which closes any real gap or makes it far too narrow.", "The magnetic order is undecided, since the lowest states are too close to rank with confidence."]}, "run_times": {"this_property": ["Our DFT code, r²SCAN single point with Bader charges (76 atoms, 32 k-points, spin-polarised): 8.3 min on 16 vCPUs (Intel Xeon)."]}}